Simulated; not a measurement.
{"formula": "Cd2ZnO3", "space_group": "Imm2", "property": "point defect", "of": {"defect": "Cl on O's site", "site": ["O", "2b", 0, 0.5, 0.7157]}, "method": {"name": "HSE06 supercell at one k-point, with the atoms held where r²SCAN left them after a search in PBEsol, and corrected for its size", "program": "VASP 6.6.1, with our DFT code for the band gap and the permittivities, and pydefect 0.10.1 for the correction"}, "notes": ["A shallow level's depth isn't the hybrid's own, since the model takes its mass and permittivity from the study in r²SCAN.", "The remaining notes are on the crystal's structure and ground state.", "The gap of an oxide of Zn, Cd, In or tetravalent Sn in r²SCAN is often half the real one."], "caution": "Some of these results are doubtful; see the notes after them.", "structure": {"cell": {"a": 3.42, "b": 10.414, "c": 4.924}, "sites": [["Cd", "4d", 0, 0.3369, 0], ["Zn", "2a", 0, 0, 0.0044], ["O", "2b", 0, 0.5, 0.7157], ["O", "4d", 0, 0.1548, 0.7773]], "relaxed_in": "r²SCAN", "starting_structure": "a calculated one from the Alexandria database"}, "values": {"host_band_gap_eV": 1.26, "stable_charges": [1, 0], "further_charges_may_be_stable": true, "transition_levels": [{"charges": "+1/0", "above_valence_band_eV": 1.25, "below_conduction_band_eV": 0.01, "kind": "shallow donor"}]}, "ground_state": {"method": "r²SCAN", "program": "our DFT code", "energy_above_hull_meV_per_atom": 77, "magnetic_order": "none"}, "notes_on_the_results": {"notes": ["Charges from +1 to −1 were calculated, in a supercell of 54 atoms whose images lie 10.3 Å apart. There, at one mean-value k-point, away from Γ, VASP relaxed eleven defect structures with PBEsol, and then, with r²SCAN, the best at each charge that the defect held. A relaxation stops, often at its first step in the second functional, once it is predicted to gain under 4 meV more in the first or 8 meV in the second, and that gain is counted. One that runs out of steps may have up to 50 meV left. The size correction (after Kumagai and Oba) uses a static permittivity of 11.1 to 11.8 by axis, from our DFT code's perturbation theory with r²SCAN. That functional gives this crystal a direct gap of only 0.23 eV, so the permittivity is a rough one, from a coarse k-mesh that avoids the points of high symmetry. Of two sites it is on the one that is lowest at a charge of +1, by 0.12 eV in PBEsol. Its other charges were started only there, and on another site its levels may differ.", "VASP then ran HSE06 on two of the defect's structures and on the perfect cell, with the atoms held. Those are the states that were stable in r²SCAN or might become so, and the hybrid hasn't tested any other charge. The valence-band top is the perfect cell's highest level, moved by r²SCAN's step from its k-point to the true top, and the gap of 1.3 eV is HSE06's by our DFT code.", "As the Fermi level rises through the gap, the defect's charge goes from +1 to 0. (+1/0) is shallow: no deeper state of its electron was found, and a hydrogen-like model with a calculated band mass of 0.1 free-electron masses binds it by roughly 0.011 eV. No negative state was found to be stable in the gap.", "Counting from the valence-band top, the study from r²SCAN's energies, in the same gap, has (+1/0) shallow, about 0.011 eV from the conduction-band bottom by a hydrogen-like model.", "At a charge of +1, it has 2 Zn at 2.41 Å and 2 Cd at 2.56 Å, where O had 2 Zn at 2.00 Å and 2 Cd at 2.20 Å.", "In HSE06 some of the charge is in a band at a charge of 0, so that state is left out.", "At a charge of −1 the extra electrons spread widely from each of the search's usual starting structures that settled in PBEsol, whose conduction band lies too low. So four distorted starting structures were relaxed again at a k-point where that band lies 0.87 eV higher. None gave a settled structure with those electrons localised in the gap. A DX centre isn't ruled out.", "These further numbers aren't settled. A state at a charge of 0 isn't counted, since some of the charge is in a band. If it is counted, then by HSE06's own states, at +1 and 0, (+1/0) lies 0.81 eV inside the conduction band. The energy of so spread an electron depends on the cell. At its one k-point, the perfect crystal's lowest empty level lies 1.12 eV above the conduction-band bottom, and the electron gains up to 0.17 eV by exchange with itself.", "With so narrow a gap in r²SCAN the bands are far from parabolic, so the band mass is rough, and so is a shallow level's depth. Only the nearest neighbours are listed, so longer bonds may be left out."], "on_the_method": {"known_error": "Twenty donors' levels were 0.13 eV from measured ones on average, but the eight deeper than 0.1 eV were 0.3 off and the worst 1.2."}}, "run_times": {"this_property": ["Our DFT code, r²SCAN single point (6 atoms, 120 k-points): 5 s on 4 vCPUs (Intel Xeon 6975P-C).", "Our DFT code, HSE06 single point (6 atoms, 243 k-points): 35 s on 16 vCPUs (AMD EPYC).", "Our DFT code, r²SCAN single point with band energies (6 atoms, 243 k-points, bands at 4 k-points): 11 s on 4 vCPUs (Intel Xeon 6975P-C).", "Our DFT code, r²SCAN DFPT permittivity and Born charges with their ground state (6 atoms, 135 k-points): 6.2 min on 4 vCPUs (AMD EPYC 7R32).", "Our DFT code, r²SCAN DFPT Γ-point phonons with their ground state (6 atoms, 135 k-points): 12 min on 4 vCPUs (Intel Xeon 6975P-C).", "pydefect, finite-size charge corrections, 11 runs: 2 to 3 s each on 4 vCPUs, summing to 29 s.", "Its runs, timed or not, include those on the perfect crystal, and the semilocal search for the defect's structures."]}}